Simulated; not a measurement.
{"formula": "Er2Mo3Si4", "space_group": "P2_1/c", "property": "orbital make-up of the electronic states", "method": {"name": "r²SCAN, with Löwdin's projections of the states", "program": "our DFT code", "known_error": "In our tests on 61 crystals, our DFT code and VASP agreed within 0.05 eV on a centre and 1 point on a share nine times in ten, but another choice of orbitals often changes a share by 10 to 60% of itself, and typically moves a centre by 0.1 eV, or by 0.3 for an early metal's d and 0.7 for a metal's p."}, "notes": ["Our DFT code projects the states on free atoms' orbitals, made orthogonal by Löwdin's method, and our own script averages over energy, so counts and shares are approximate.", "A shell's centre is the mean energy of the middle 80% of its filled states, over all its element's atoms, and its marks are the means around their 10% and 90% points. Its count includes its share of the bonds, so a formally empty shell has one too.", "Energies are from the Fermi level, and states are counted down to −17 eV. A shell may have gaps between its marks, so its centre is a mean and needn't be a level. Weight in a distant band can pull a mark far out, and the centre too.", "Densities of states are of both spins, and are converged to about 5%, except beside narrow peaks and in dips. Those at the Fermi level are averaged over about 0.1 eV, so beside a steep edge they take in its tail.", "The rest of the states lies in shells that aren't named, such as most elements' outer s, or in no orbital, as between the atoms. Most metals' empty p shells aren't projected on, so their neighbours' counts and shares take in part of that weight.", "The d shell of Er is wide enough to take in part of the neighbours' states, so its weight in the filled states and at the Fermi level can be too high.", "The remaining notes are on the crystal's structure and ground state.", "A real form can lie above another if it is made at high pressure or temperature. DFT can also misrank two forms, as r²SCAN puts rutile above anatase, and hcp Co above bcc.", "Er is calculated as trivalent, with its 4f electrons held in the core, so their moment and levels are left out. Its PAW file is pslibrary's, regenerated with an added f projector that was set by agreement with VASP."], "caution": "The crystal's structure or ground state is in some doubt; see the notes after the results.", "values": {"filled_shells": {"Er 5d": {"electrons_per_atom": 2.4, "centre_eV": -3.08, "lower_mark_eV": -8.0, "upper_mark_eV": -1.0}, "Mo 4d": {"electrons_per_atom": 5.4, "centre_eV": -2.65, "lower_mark_eV": -5.8, "upper_mark_eV": -0.7}, "Si 3p": {"electrons_per_atom": 2.8, "centre_eV": -3.65, "lower_mark_eV": -6.4, "upper_mark_eV": -1.8}}, "states_at_the_fermi_level_per_eV_per_atom": 0.31, "mean_states_per_eV_per_atom_in_ranges_from_the_fermi_level": {"−1.5 to 0 eV": 0.44, "−0.3 to 0 eV": 0.38, "0 to 0.3 eV": 0.46, "0 to 1.5 eV": 0.53}, "shares_at_the_fermi_level_percent": {"Mo 4d": 71, "Er 5d": 14, "Si 3p": 10, "the rest": 6}, "states_at_the_fermi_level_per_eV_per_atom_of_its_element": {"Er 5d": 0.19, "Mo 4d": 0.65, "Si 3p": 0.068}}, "structure": {"cell": {"a": 6.812, "b": 6.874, "c": 6.691, "beta": 108.86}, "sites": [["Er", "4e", 0.3086, 0.1703, 0.4377], ["Mo", "2a", 0, 0, 0], ["Mo", "4e", 0.2511, 0.6631, 0.2515], ["Si", "4e", 0.0043, 0.6311, 0.8722], ["Si", "4e", 0.4109, 0.544, 0.6327]], "relaxed_in": "r²SCAN", "starting_structure": "a calculated one from the Materials Project"}, "ground_state": {"method": "r²SCAN", "program": "our DFT code", "energy_above_hull_meV_per_atom": 6, "magnetic_order_without_4f_moments": "none"}, "notes_on_the_results": {"notes": ["Within 1.5 eV of the Fermi level the density of states, per eV and atom and averaged over about 0.1 eV, is highest (0.61) at +1.05 eV. Within 1.5 eV of the Fermi level it is lowest (0.22) at −0.60 eV.", "The remaining notes are on the crystal's structure and ground state.", "The crystal lies 6 meV per atom above another structure of this formula, one built by analogy with a form of Lu₂Mo₃Si₄, in space group Pnma."]}, "run_times": {"this_property": ["Our DFT code, r²SCAN single point with density of states (18 atoms, 180 k-points, 1,100-point k-mesh for the density of states): 88 s on 16 vCPUs (AMD EPYC)."]}}